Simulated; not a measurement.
{"formula": "KBi4F13", "space_group": "I-4", "property": "point defect", "of": {"defect": "O on F's site", "site": ["F", "2c", 0, 0.5, 0.25]}, "method": {"name": "HSE06 supercell at one k-point, with the atoms held where r²SCAN left them after a search in PBEsol, and corrected for its size", "program": "VASP 6.6.1, with our DFT code for the band gap and the permittivities, and pydefect 0.10.1 for the correction"}, "notes": ["Only the nearest neighbours are listed, so longer bonds may be left out.", "The remaining notes are on the crystal's structure and ground state.", "Without spin–orbit coupling, the gap in r²SCAN of a compound of Pb, Bi or Po can be far wider than the real one, as it is in PbTe and Bi₂Te₃.", "With spin–orbit coupling a gap in r²SCAN is usually too narrow, so it needn't be nearer the real one than the gap without."], "caution": "Some of these results are doubtful; see the notes after them.", "structure": {"cell": {"a": 9.131, "c": 6.227}, "sites": [["K", "2a", 0, 0, 0], ["Bi", "8g", 0.0552, 0.2998, 0.5072], ["F", "2c", 0, 0.5, 0.25], ["F", "8g", 0.0636, 0.3579, 0.893], ["F", "8g", 0.0879, 0.8561, 0.6723], ["F", "8g", 0.118, 0.7664, 0.2759]], "relaxed_in": "r²SCAN", "starting_structure": "a guess, made by putting other elements into another crystal's structure, and relaxing or resizing it with learned potentials"}, "values": {"host_band_gap_eV": 6.61, "stable_charges": [3, 1, 0, -1], "transition_levels": [{"charges": "+3/+1", "above_valence_band_eV": 0.93, "below_conduction_band_eV": 5.67}, {"charges": "+1/0", "above_valence_band_eV": 1.13, "below_conduction_band_eV": 5.47}, {"charges": "0/-1", "above_valence_band_eV": 1.35, "below_conduction_band_eV": 5.26}]}, "ground_state": {"method": "r²SCAN", "program": "our DFT code", "energy_above_hull_meV_per_atom": 0, "magnetic_order": "none"}, "notes_on_the_results": {"notes": ["Charges from +3 to −1 were calculated, in a supercell of 72 atoms whose images lie 11.1 Å apart. There, at one mean-value k-point, away from Γ, VASP relaxed 18 defect structures with PBEsol, and then, with r²SCAN, the best at each charge that the defect held. A relaxation stops, often at its first step in the second functional, once it is predicted to gain under 4 meV more in the first or 8 meV in the second, and that gain is counted. One that runs out of steps may have up to 50 meV left. The size correction (after Kumagai and Oba) uses a static permittivity of 19 to 31 by axis. Of three sites it is on the one that is lowest at a charge of −1, by 0.50 and 0.52 eV in PBEsol. Its other charges were started only there, and on another site its levels may differ. Of the four sites that F has, only three were calculated.", "VASP then ran HSE06 on five of the defect's structures and on the perfect cell, with the atoms held. Those are the states that were stable in r²SCAN or might become so, and the hybrid hasn't tested any other charge. The valence-band top is the perfect cell's highest level, moved by r²SCAN's step from its k-point to the true top, and the gap of 6.6 eV is HSE06's by our DFT code. These values leave out spin–orbit coupling, which narrows the ground state's gap by 0.80 eV.", "As the Fermi level rises through the gap, the defect's charge goes from +3 to +1, then 0, then −1. (+3/+1) lies 0.93 eV above the valence-band top and 5.67 eV below the conduction-band bottom. It takes more than one electron at once (negative U), and there the charge +2 lies 0.16 eV higher. (+1/0) lies 1.13 eV above the valence-band top and 5.47 eV below the conduction-band bottom. (0/−1) lies 1.35 eV above the valence-band top and 5.26 eV below the conduction-band bottom.", "Counting from the valence-band top, the study from r²SCAN's energies, in the same gap, has (+3/+1) at 1.05 eV; (+1/0) at 1.24 eV; (0/−1) at 1.39 eV.", "At a charge of −1, it has 4 Bi at 2.32 Å and 8 F at 2.65 to 2.69 Å, where F had 4 Bi at 2.48 Å and 8 F at 2.64 to 2.67 Å. At a charge of 0, with one unpaired electron and 80% of the atoms' spin on one O, it has 4 Bi at 2.39 to 2.58 Å and 8 F at 2.55 to 2.73 Å, where F had 4 Bi at 2.48 Å and 8 F at 2.64 to 2.67 Å. At a charge of +1, it has 4 Bi at 2.09 to 2.46 Å and 8 F at 2.55 to 2.71 Å, where F had 4 Bi at 2.48 Å and 8 F at 2.64 to 2.67 Å, and one F atom has moved 1.0 Å towards the defect's site. At a charge of +3, it has 4 Bi at 2.16 to 2.63 Å and 8 F at 2.52 to 2.82 Å, where F had 4 Bi at 2.48 Å and 8 F at 2.64 to 2.67 Å, and lies 0.3 Å off the site, and 3 F atoms have moved 0.6 to 0.8 Å off their sites.", "The charge 0 is stable by only 0.11 eV, which is within this method's error, so it may not be stable at all. In the study in r²SCAN, the last hole at a charge of +3 is bound hardly more deeply, if at all, than one that traps itself in the perfect crystal, which gains 1.06 eV with its self-interaction avoided. So it may belong or pass to the host, and that charge may not be stable. In such a compound of Bi, HSE06's gap may be too wide as well as too narrow, and the levels' depths err with it."], "on_the_method": {"known_error": "Only two deep acceptors' levels were checked, which were 0.06 and 0.13 eV deeper than measured."}}, "run_times": {"this_property": ["Our DFT code, HSE06 single point with band energies (18 atoms, 3×3×3 k-mesh, bands at 3 k-points): 64 s on 16 vCPUs (Intel Xeon).", "Our DFT code, r²SCAN single point with band energies (18 atoms, 5×5×5 k-mesh, bands at 4 k-points): 26 s on 4 vCPUs (Intel Xeon).", "Our DFT code, r²SCAN DFPT Γ-point phonons, permittivity and Born charges with their ground state (18 atoms, 32 k-points, further k-points of its own for the field's response): 33 s on 16 vCPUs (AMD EPYC).", "pydefect, finite-size charge corrections, 23 runs: 2 to 3 s each on 4 vCPUs, summing to 56 s.", "Its runs, timed or not, include those on the perfect crystal, and the semilocal search for the defect's structures."]}}